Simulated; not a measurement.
{"material": "amorphous SiO₂/largely crystalline HfO₂ with an oxide layer of Sm, at 10.9×10¹⁴ cations/cm²", "family": "thinner and thicker dipole layers between amorphous silica and largely crystalline hafnia", "design": {"dopant": "Sm", "codopant": null, "share": 50, "cations": 12}, "added_cations_1e14_per_cm2": {"Sm": 10.88}, "method": "Learned potentials made this structure. NEP89 quenched the two films, and PET-MAD relaxed them, and then, with every mass set to 25 u, melted the middle of the stack at 5000 K, held it at 3200 K for 4.5 ps, cooled it to 1400 K in 9 ps and then to 100 K, and relaxed it. r²SCAN in our DFT code at 500 eV (PAW, Γ point, dipole correction) then relaxed it for up to 12 steps, towards 0.12 eV/Å. Atoms tagged 0 stayed where the potentials put them, and those tagged 2 moved as one body. The undoped stacks' and crystalline oxides' values were calculated beforehand in our DFT code, with the same PAW files. A threshold shift is the vacuum step of a blank, which is the same stack with a layer of HfO₂, less this stack's. The learned potential is poor for open 4f shells, so it melted Y in place of Sm, and only the DFT relaxation tells the two apart. There Sm is trivalent, with its 4f electrons held in the core, so their levels are left out of the gap. The blank's layer has as many cations as this one. What HSE06 adds to the blank is taken from a blank with eight. No cell was tested for whether bonds still join the silica to the hafnia.", "check_against_measurements": "At this dose the method failed its check. With La, Al and Y, mean shifts from the blank were 0.37 V off, where predicting no shift gives 0.29, though the three came out in the measured order. From the stack with no layer, which wasn't the check's zero, they were 0.20 V off. The measured values were interpolated or scaled from other doses, and the other elements and quantities are unchecked at this one. No measured shift was compared for Sm.", "limits": "There is no silicon channel, gate metal or fixed charge, and the layer was put at the interface by hand. The potentials have no explicit long-range electrostatics. PET-MAD's energies favour large dipoles more than r²SCAN's do, so it probably exaggerates differences between layers. The slab's free faces can set its gap. The melt's height is fixed by an assumed volume for each oxide, which the added thickness mostly repeats.", "note": "This is one small glass. Its step scatters from glass to glass by 0.6 to 1.2 V, depending on the layer, so only the mean of many is a prediction. A state's shares are as our DFT code divides it among the atoms, and another division would give other shares.", "caution": "Some of these results are doubtful; see the notes after them.", "zero_of_the_shifts": "The blank only adds HfO₂ to HfO₂, which should shift nothing, yet its vacuum step lies 0.41 ± 0.05 V from that of the stack with no layer, for an unknown cause. So the zero of these shifts is unsure by about that much, and those from the blank were mostly more negative than the measured ones.", "threshold_shift_of_all_cells_V": {"mean": -0.687, "standard_error": 0.083, "cells": 125, "mean_from_the_stack_with_no_layer": -0.275}, "r2SCAN": {"vacuum_step_hafnia_less_silica_eV": -2.622, "slab_gap_eV": 3.118, "highest_filled_state_shares": {"O": 0.95, "Si": 0.02, "Hf": 0.0, "Sm": 0.03}, "lowest_empty_state_shares": {"O": 0.41, "Si": 0.0, "Hf": 0.59, "Sm": 0.0}, "threshold_shift_V": 0.776, "largest_force_left_eV_per_angstrom": 0.097, "dopants": {"Sm": {"effective_coordination_number": 5.56, "oxygen_bond_angstrom": 2.343, "share_of_its_oxygens_on_Si": 0.59, "share_of_its_oxygens_on_Hf": 0.43}}, "Si_O_Si_bridges": 37, "oxygens_on_one_Si": 23, "O_O_bonds": 0}, "structure_from_the_learned_potentials": {"cell_angstrom": [10.5, 10.5, 31.0], "elements": "O O Si O O O O Si Si O O Si O O O Si O O Si Si Si O O Si O O O Si O O Si Si O O O O O Si Si O O O Si Si O O Si O O Si O O O O O O O O O Si O Si Si O O O O Si Si O O Si O Hf O Hf O Hf Hf O O Hf Hf O O O O Hf O O O O O O O Hf O Hf O Hf O Hf O O Hf O O Hf O O O Hf O Hf O O O O O Hf O O O Hf O O O O Hf Hf O Hf Hf Hf O O O Hf O O O O O Hf O O O O Sm Sm O Sm O Sm O Sm O O Sm Sm O O O O O O Sm Sm Sm O Sm Sm O O", "tags": "011101000101001110010010000011001100010010101110111010100001101011110111112211121121222211222112111112122111222222221111121112121221121222211222111111111111111111111111111111", "positions_angstrom": [[2.293, 9.936, 7.325], [6.855, 6.94, 11.84], [3.736, 10.42, 14.808], [2.179, 4.024, 12.235], [10.026, 10.475, 7.53], [8.978, 4.399, 11.531], [7.614, 9.796, 6.221], [3.198, 8.731, 6.73], [0.568, 2.601, 8.798], [4.438, 6.297, 16.341], [9.346, 1.275, 5.433], [5.339, 7.335, 11.577], [1.461, 1.271, 8.806], [9.196, 4.045, 5.564], [5.267, 0.749, 10.717], [5.238, 5.312, 9.426], [7.248, 0.938, 17.336], [6.15, 9.936, 8.377], [1.002, 10.329, 8.224], [5.713, 2.515, 10.381], [3.392, 6.002, 7.606], [3.493, 7.612, 7.883], [6.474, 3.168, 16.412], [0.441, 7.893, 5.93], [5.853, 1.203, 6.415], [0.282, 7.858, 7.572], [1.754, 5.787, 7.673], [6.083, 5.442, 6.872], [9.959, 8.227, 11.647], [5.142, 8.81, 10.792], [0.398, 6.431, 8.382], [9.341, 2.633, 6.354], [6.088, 4.155, 10.099], [4.118, 2.897, 10.833], [2.081, 8.043, 5.658], [0.166, 2.857, 7.256], [4.703, 9.292, 6.248], [2.512, 2.948, 11.034], [6.062, 10.117, 6.76], [10.09, 9.16, 5.349], [9.033, 2.26, 15.835], [6.029, 2.026, 8.876], [1.84, 4.345, 13.758], [9.2, 10.286, 6.125], [9.404, 1.812, 12.238], [1.61, 3.476, 9.757], [0.339, 6.478, 15.05], [9.614, 5.577, 7.786], [7.529, 9.904, 10.736], [8.882, 8.911, 14.646], [9.664, 2.57, 9.699], [6.267, 6.156, 8.315], [2.309, 10.398, 14.06], [4.55, 5.86, 6.405], [0.81, 9.437, 9.564], [10.116, 6.56, 5.418], [7.469, 5.895, 6.099], [5.995, 3.833, 6.876], [8.076, 2.392, 7.333], [6.119, 9.981, 10.025], [1.218, 3.075, 14.576], [9.087, 5.544, 6.21], [8.83, 2.866, 11.104], [3.85, 4.76, 8.576], [2.115, 8.534, 11.561], [3.126, 4.947, 14.586], [4.636, 6.312, 10.536], [0.766, 8.296, 10.723], [6.465, 2.39, 7.358], [7.207, 2.306, 11.237], [0.547, 6.768, 9.941], [7.45, 1.941, 16.0], [6.359, 5.094, 21.924], [6.503, 9.006, 19.918], [4.706, 0.591, 23.642], [8.198, 1.853, 25.221], [9.292, 2.619, 18.511], [1.192, 6.07, 21.532], [2.952, 3.558, 19.998], [6.444, 3.004, 25.65], [7.374, 8.875, 14.049], [3.572, 7.102, 14.724], [9.944, 4.438, 24.118], [6.734, 1.95, 20.995], [4.705, 5.84, 23.636], [9.95, 0.562, 25.595], [1.194, 0.596, 23.637], [4.7, 7.1, 25.218], [9.9, 1.915, 21.432], [6.959, 1.048, 14.762], [9.953, 8.253, 25.648], [8.201, 8.569, 23.834], [4.702, 8.567, 23.829], [1.294, 7.523, 20.069], [0.861, 1.126, 17.041], [4.698, 1.853, 25.221], [6.481, 9.978, 21.886], [4.519, 5.968, 21.559], [8.254, 10.198, 19.785], [4.913, 6.732, 18.3], [4.167, 8.907, 15.44], [1.195, 1.853, 25.219], [4.658, 10.149, 19.888], [1.194, 3.32, 23.828], [1.197, 7.104, 25.214], [3.073, 2.025, 21.592], [8.303, 4.533, 19.973], [8.25, 0.752, 21.574], [6.454, 0.562, 25.592], [4.697, 3.314, 23.826], [2.947, 5.811, 25.58], [9.95, 9.69, 24.121], [8.193, 5.846, 23.637], [2.946, 4.434, 24.115], [8.195, 3.319, 23.83], [1.189, 5.844, 23.634], [2.923, 4.626, 21.926], [5.051, 7.583, 20.378], [3.858, 5.415, 19.706], [10.083, 3.458, 20.158], [2.79, 3.323, 17.749], [2.948, 8.251, 25.646], [1.705, 10.192, 19.814], [4.847, 1.053, 21.326], [9.987, 4.573, 21.982], [6.448, 5.811, 25.594], [9.938, 7.015, 21.773], [6.448, 8.252, 25.651], [3.043, 8.667, 20.389], [6.453, 9.686, 24.123], [8.206, 0.595, 23.639], [1.365, 0.859, 21.451], [8.252, 5.832, 21.5], [6.446, 4.438, 24.12], [5.75, 4.905, 18.132], [9.945, 3.004, 25.648], [2.948, 0.561, 25.588], [8.199, 7.1, 25.222], [2.946, 3.002, 25.646], [2.955, 9.977, 22.004], [10.019, 9.984, 21.969], [1.2, 8.57, 23.824], [9.944, 5.812, 25.59], [2.951, 9.686, 24.121], [4.454, 7.361, 12.978], [3.939, 0.862, 16.137], [0.679, 5.545, 13.757], [1.647, 7.406, 15.422], [4.453, 4.027, 16.445], [9.436, 0.236, 17.66], [4.592, 2.395, 19.591], [3.47, 10.206, 11.844], [2.941, 7.236, 21.883], [6.843, 3.148, 18.881], [8.606, 9.315, 16.191], [0.62, 1.175, 13.438], [10.314, 8.714, 18.168], [1.074, 4.851, 19.819], [8.872, 6.461, 12.046], [0.272, 3.196, 16.681], [2.055, 1.497, 11.682], [0.147, 5.617, 16.423], [6.177, 8.341, 18.022], [9.564, 7.376, 14.52], [1.348, 2.267, 19.807], [4.798, 0.081, 13.597], [2.711, 1.032, 18.016], [1.218, 7.216, 17.857], [9.847, 8.586, 20.309], [9.641, 10.098, 13.868], [6.372, 9.696, 15.929], [7.672, 0.358, 12.647], [3.231, 7.928, 18.379], [7.768, 7.529, 20.459]]}, "structure_after_r2SCAN": {"cell_angstrom": [10.5, 10.5, 31.0], "elements": "O O Si O O O O Si Si O O Si O O O Si O O Si Si Si O O Si O O O Si O O Si Si O O O O O Si Si O O O Si Si O O Si O O Si O O O O O O O O O Si O Si Si O O O O Si Si O O Si O Hf O Hf O Hf Hf O O Hf Hf O O O O Hf O O O O O O O Hf O Hf O Hf O Hf O O Hf O O Hf O O O Hf O Hf O O O O O Hf O O O Hf O O O O Hf Hf O Hf Hf Hf O O O Hf O O O O O Hf O O O O Sm Sm O Sm O Sm O Sm O O Sm Sm O O O O O O Sm Sm Sm O Sm Sm O O", "tags": "011101000101001110010010000011001100010010101110111010100001101011110111112211121121222211222112111112122111222222221111121112121221121222211222111111111111111111111111111111", "positions_angstrom": [[2.293, 9.936, 7.325], [6.902, 6.964, 11.649], [4.019, 10.678, 14.619], [2.486, 4.267, 12.022], [10.026, 10.475, 7.53], [9.155, 4.441, 11.502], [7.614, 9.796, 6.221], [3.198, 8.731, 6.73], [0.568, 2.601, 8.798], [4.443, 6.64, 16.272], [9.346, 1.275, 5.433], [5.4, 7.416, 11.433], [1.461, 1.271, 8.806], [9.196, 4.045, 5.564], [5.633, 0.73, 10.799], [5.219, 5.332, 9.421], [7.625, 1.402, 17.133], [6.15, 9.936, 8.377], [1.002, 10.329, 8.224], [5.798, 2.498, 10.382], [3.392, 6.002, 7.606], [3.493, 7.612, 7.883], [7.078, 3.631, 16.055], [0.441, 7.893, 5.93], [5.853, 1.203, 6.415], [0.282, 7.858, 7.572], [1.754, 5.787, 7.673], [6.083, 5.442, 6.872], [10.174, 8.384, 11.728], [5.228, 8.854, 10.643], [0.398, 6.431, 8.382], [9.341, 2.633, 6.354], [5.975, 4.164, 10.18], [4.116, 2.591, 10.758], [2.081, 8.043, 5.658], [0.166, 2.857, 7.256], [4.703, 9.292, 6.248], [2.542, 3.028, 10.944], [6.062, 10.117, 6.76], [10.09, 9.16, 5.349], [9.543, 2.366, 15.561], [6.029, 2.026, 8.876], [2.144, 4.644, 13.53], [9.2, 10.286, 6.125], [9.474, 1.87, 12.206], [1.624, 3.529, 9.677], [0.557, 6.702, 14.84], [9.614, 5.577, 7.786], [7.756, 9.745, 10.549], [9.029, 8.987, 14.601], [9.679, 2.578, 9.665], [6.267, 6.156, 8.315], [2.588, 10.679, 13.911], [4.55, 5.86, 6.405], [0.879, 9.444, 9.554], [10.116, 6.56, 5.418], [7.469, 5.895, 6.099], [5.995, 3.833, 6.876], [8.076, 2.392, 7.333], [6.304, 9.934, 9.974], [1.617, 3.404, 14.425], [9.087, 5.544, 6.21], [8.929, 2.927, 11.084], [3.85, 4.76, 8.576], [2.325, 8.559, 11.457], [3.425, 5.305, 14.322], [4.606, 6.366, 10.492], [0.912, 8.335, 10.728], [6.465, 2.39, 7.358], [7.32, 2.425, 11.178], [0.523, 6.808, 9.952], [7.907, 2.278, 15.722], [6.834, 5.523, 21.687], [6.936, 9.402, 19.692], [5.185, 1.064, 23.392], [8.677, 2.326, 24.971], [9.74, 3.022, 18.277], [1.67, 6.459, 21.283], [3.41, 3.943, 19.704], [6.923, 3.477, 25.4], [7.526, 8.971, 13.985], [3.707, 7.432, 14.54], [10.424, 4.911, 23.869], [7.167, 2.392, 20.816], [5.185, 6.314, 23.387], [10.43, 1.035, 25.345], [1.674, 1.069, 23.388], [5.179, 7.573, 24.968], [10.318, 2.36, 21.18], [7.292, 1.366, 14.57], [10.433, 8.726, 25.398], [8.681, 9.042, 23.585], [5.182, 9.04, 23.58], [1.818, 7.89, 19.87], [1.379, 1.356, 16.76], [5.178, 2.326, 24.971], [6.935, 10.403, 21.656], [4.983, 6.371, 21.314], [8.66, 10.628, 19.533], [5.301, 7.123, 18.055], [4.323, 9.184, 15.327], [1.675, 2.326, 24.97], [5.096, 10.577, 19.65], [1.674, 3.793, 23.578], [1.677, 7.577, 24.965], [3.516, 2.461, 21.319], [8.796, 4.997, 19.712], [8.677, 1.184, 21.315], [6.934, 1.035, 25.343], [5.177, 3.788, 23.576], [3.427, 6.284, 25.33], [10.43, 10.163, 23.872], [8.673, 6.319, 23.388], [3.426, 4.907, 23.866], [8.675, 3.792, 23.58], [1.669, 6.317, 23.385], [3.383, 5.042, 21.667], [5.498, 7.989, 20.189], [4.302, 5.827, 19.446], [10.53, 3.892, 19.908], [3.215, 3.661, 17.515], [3.428, 8.724, 25.396], [2.05, 10.549, 19.668], [5.284, 1.478, 21.098], [10.487, 4.994, 21.73], [6.928, 6.284, 25.344], [10.418, 7.421, 21.537], [6.928, 8.725, 25.402], [3.504, 9.068, 20.205], [6.933, 10.159, 23.874], [8.685, 1.068, 23.39], [1.779, 1.302, 21.222], [8.719, 6.27, 21.246], [6.926, 4.91, 23.871], [6.178, 5.341, 17.77], [10.425, 3.478, 25.398], [3.428, 1.034, 25.338], [8.679, 7.574, 24.972], [3.426, 3.475, 25.396], [3.455, 10.446, 21.772], [10.488, 10.461, 21.754], [1.68, 9.043, 23.574], [10.424, 6.285, 25.34], [3.431, 10.159, 23.871], [4.636, 7.594, 12.865], [4.398, 1.158, 15.892], [0.928, 5.786, 13.541], [1.793, 7.741, 15.119], [4.877, 4.362, 16.091], [9.854, 0.512, 17.316], [5.043, 2.791, 19.332], [3.533, 10.456, 11.66], [3.425, 7.64, 21.691], [7.337, 3.538, 18.545], [8.764, 9.419, 16.14], [0.659, 1.418, 13.59], [10.834, 8.975, 17.848], [1.521, 5.273, 19.498], [8.988, 6.576, 11.913], [0.827, 3.539, 16.581], [1.942, 1.702, 11.676], [0.512, 5.852, 16.223], [6.556, 8.718, 17.839], [9.661, 7.444, 14.447], [1.776, 2.678, 19.567], [5.111, 0.25, 13.44], [3.237, 1.246, 17.85], [1.755, 7.414, 17.626], [10.354, 9.022, 20.033], [9.847, 10.155, 13.892], [6.553, 10.058, 15.794], [7.73, 0.372, 12.47], [3.704, 8.472, 18.213], [8.206, 7.941, 20.238]]}, "notes_on_the_results": {"known_limit": "Where our DFT code holds a lanthanide's 4f shell in the core, it uses pslibrary's PAW files with an added f projector. That projector was set by agreement with VASP, so a repeat in VASP isn't wholly independent. "}, "run_times": ["melt and quench of 2 cells with the learned potential PET-MAD, 64 runs (174 atoms): 2,109 to 6,602 s each on 4 vCPUs (AMD EPYC, Intel Xeon).", "r²SCAN relaxation in our DFT code, 126 runs (174 atoms): 210 to 1,578 s each on 16 vCPUs (AMD EPYC, Intel Xeon).", "HSE06 single point in our DFT code, 4 runs (174 atoms): 785 to 1,140 s each on 16 vCPUs (AMD EPYC, Intel Xeon)."]}